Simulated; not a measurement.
{"formula": "Hg2P3Cl", "space_group": "C2/c", "property": "refractive index and optical absorption", "method": {"name": "r²SCAN by independent particles, moved to HSE06's gap, without excitons, local fields, phonons or spin–orbit coupling", "program": "dft", "known_error": "In our tests on 54 crystals with direct gaps over 1.2 eV, it missed the refractive index measured below the gap by 3% on average, while Abbe numbers were about a quarter too high, and absorption near the edge was often only half the measured."}, "notes": ["If p, d or f levels of Hg form a band edge, spin–orbit coupling mixes them, which can brighten a weak or forbidden transition, though not one that parity forbids.", "The onsets share the error of HSE06's gap. In our tests on 150 semiconductors to which it gave 1 to 4 eV, HSE06 missed the measured gap by 0.3 eV on average, and was up to about 1 eV too narrow in ionic ones.", "Coordinates of k are in the reciprocal axes of the conventional cell.", "The remaining notes are on the crystal's structure and ground state.", "The gap in r²SCAN is typically 20 to 30% too narrow, by our tests."], "structure": {"cell": {"a": 7.902, "b": 8.888, "c": 7.697, "beta": 97.99}, "sites": [["Hg", "8f", 0.2238, 0.1352, 0.1673], ["P", "4e", 0, 0.306, 0.25], ["P", "8f", 0.117, 0.4426, 0.4736], ["Cl", "4e", 0, 0.8722, 0.25]], "relaxed_in": "r²SCAN", "starting_structure": "a calculated one from the Materials Project"}, "values": {"refractive_index_at_long_wavelengths": 3.09, "electronic_permittivity": 9.52, "refractive_index_at_589_nm": 3.69, "refractive_index_at_589_nm_by_polarisation": {"at 40° from a": 3.56, "along b": 3.64, "at 32° from c": 3.87}, "birefringence_at_long_wavelengths": 0.167, "birefringence_at_589_nm": 0.303, "abbe_number": null, "onset_of_direct_absorption_at_1_per_μm_eV": 2.27, "onset_above_band_gap_eV": 0.53, "onset_of_direct_absorption_at_10_per_μm_eV": 2.44, "direct_absorption_at_589_nm_per_μm": 0, "efficiency_of_an_ideal_solar_cell_0.5_μm_thick_by_direct_absorption_percent": 12.2}, "ground_state": {"method": "r²SCAN", "program": "dft", "energy_above_hull_meV_per_atom": 0, "magnetic_order": "none"}, "notes_on_the_results": {"notes": ["Every transition is moved up by 0.39 eV, which makes the least direct gap 2.27 eV, as in HSE06. The band gap in HSE06 is 1.74 eV, and without phonons nothing is absorbed between the two.", "The transition across r²SCAN's least direct gap, at the zone-boundary point k = (0, 1, 0), is weak: its Kane energy 2|p|²/m is 0.84 eV, as a mean over polarisations. The first transition at that point whose mean Kane energy is 1 eV or more lies 0.13 eV higher.", "The polarisations' onsets lie close together: their spread, from where one reaches 1 per μm to where all do, is 0.04 eV.", "Up to 9 eV, the mean ε₂, smoothed, has a peak of 13 at 3.3 eV.", "The mean index rises by 0.6268 from 656 to 486 nm, for an Abbe number of 4.3, which doesn't count, since the crystal absorbs at or near those wavelengths.", "Sunlight (AM1.5G) offers 21.4 mA/cm² above the band gap of 1.74 eV, of which a film 500 nm thick on a mirror, with no reflection at its front, absorbs 9.3 by direct transitions. With only the radiative loss of a perfect absorber with that gap, a film's efficiency would be 12.2%. With so indirect a gap a real film also absorbs with a phonon's help, as silicon does, and could be far more efficient."]}, "run_times": {"this_property": ["HSE06 single point with band energies (12 atoms, 63 k-points, bands at 5 k-points): 35 s on 16 vCPUs (AMD EPYC).", "r²SCAN single point with independent-particle optics, 2 runs (12 atoms, 64 k-points): 13 s (1 k-point for the optics, 21 empty bands) and 6.9 min (51 empty bands) on 4 vCPUs (AMD EPYC).", "Together these used 38 vCPU-minutes."]}}